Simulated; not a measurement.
{"property": "how strain changes a hop's barrier", "host": "fcc Au", "formula": "Au", "defect": "an interstitial N", "symbol": "N_i", "method": "Plane-wave PAW DFT, in a supercell of 108 sites with 4×4×4 k-points, Methfessel–Paxton smearing of 0.2 eV and the defect's own symmetry, at 0 K and without vibrations, dispersion or spin–orbit coupling. The starts are the lowest form and the highest saddle of the lowest path for long-range travel that a search with elastic bands had found in r²SCAN, without strain and with an older build. PBEsol relaxed the atoms to 0.005 eV/Å without strain, and to 0.01 at each strain of the series. The saddle, to twice those forces, came from a minimum-mode search on 2×2×2 k-points that tested its curvature and order once but not its ends, and was mostly followed by relaxations across that mode and our own Newton steps along it. r²SCAN and RPBE each moved the atoms again, without strain. Each method has its own lattice and elastic constants, and its cutoff's middle is 510 eV in PBEsol, 570 eV in r²SCAN and 510 eV in RPBE. Each relaxed cell was searched for lower electronic states of that symmetry. A strained one starts from the unstrained structure and magnetic order, so another form may come lower under strain. Dipoles come from the stress less the perfect supercell's, averaged over the defect's own symmetry.", "known_error": "This kind missed its check against measurements. The main methods missed five measured migration volumes, all small and four of them in metals, by 93% of their mean size on average, and one in its sign. PBEsol came within 15% on average of ten activation volumes of diffusion in Cu, Ag, Au and Al, but those are mostly the vacancy's formation. Five interstitials' anisotropies at rest in bcc metals came within 4% on average, though four were measured only as one range. No compound or saddle's anisotropy was checked. The k-mesh suits the barrier and the migration volume, in which its error mostly cancels, but is coarse for each state's own relaxation volume and dipole. ", "definitions": "Strain and stress are positive in tension. The conventional cell's a lies along x and its b in the plane of x and y, and tensors are listed as xx, yy, zz, yz, xz and xy. The elastic dipole is minus the formation energy's slope in the strain, with the atoms' chemical potentials fixed. The relaxation volume is that energy's slope in the pressure, where 1 Å³ is 6.24 meV/GPa. It's the crystal's change of volume at a fixed number of sites. An atom's listed neighbours are only its nearest, and may leave out bonds that are over about a tenth longer. The barrier is the saddle's energy over the lowest form's, which needn't lie beside it, and leaves out the defect's formation. The migration dipole is the saddle's less the mean over the lowest form's orientations, and a positive migration volume means that pressure raises the barrier. Under biaxial strain the crystal is a film on the named plane with a free face, and under uniaxial stress a bar along the named direction with free sides, both by linear elasticity. Slopes are for the printed orientation under each equivalent plane or direction. The series takes at each sign the one that lowers the energy most, as if the defect could turn, and does so for the form and the saddle separately, so it gives the easiest copy of this hop, which needn't be enough for long-range travel. The barrier's slopes hold only while a strain splits the lowest form's orientations by less than kT.", "notes": [], "host_crystal": {"space_group": "Fm-3m", "a_b_c_Å": {"PBEsol": [4.083, 4.083, 4.083], "r²SCAN": [4.124, 4.124, 4.124], "RPBE": [4.198, 4.198, 4.198]}, "volume_per_atom_Å3": {"PBEsol": 17.01, "r²SCAN": 17.54, "RPBE": 18.5}, "bulk_modulus_GPa": {"PBEsol": 175, "r²SCAN": 154, "RPBE": 121}, "elastic_constants_in_PBEsol_GPa": {"C11": 193, "C12": 166, "C44": 34}}, "lowest_form": {"structure_in_PBEsol": {"point_group_within_0.04_Å": "-43m", "in_words": "One N lies between the sites, with 4 Au at 2.05 Å.", "nearest_atoms_Å": ["N 0.00 0.00 0.00", "Au -1.18 1.18 1.18", "Au -1.18 -1.18 -1.18", "Au 1.18 1.18 -1.18", "Au 1.18 -1.18 1.18"]}, "Bader_charges_and_volumes_in_PBEsol": "N -0.72 e and 8.7 Å³", "elastic_dipole_eV": {"PBEsol": [13.9, 13.9, 13.9, 0.0, 0.0, 0.0], "r²SCAN": [12.8, 12.8, 12.8, 0.0, 0.0, 0.0], "RPBE": [11.1, 11.1, 11.1, 0.0, 0.0, 0.0]}, "relaxation_volume_Å3": {"PBEsol": 12.7, "r²SCAN": 13.3, "RPBE": 14.7}}, "saddle": {"structure_in_PBEsol": {"point_group_within_0.04_Å": "3m", "in_words": "One N lies between the sites, with 3 Au at 2.05 Å. The host's other largest moves are Au by 0.35 Å, Au by 0.35 Å and Au by 0.35 Å.", "nearest_atoms_Å": ["N 0.00 0.00 0.00", "Au -1.88 0.59 0.59", "Au 0.59 -1.88 0.59", "Au 0.59 0.59 -1.88"]}, "Bader_charges_and_volumes_in_PBEsol": "N -0.72 e and 8.7 Å³", "elastic_dipole_eV": {"PBEsol": [13.8, 13.8, 13.8, -1.3, -1.3, -1.3], "r²SCAN": [12.6, 12.6, 12.6, -1.1, -1.1, -1.1], "RPBE": [10.9, 10.9, 10.9, -0.8, -0.8, -0.8]}, "relaxation_volume_Å3": {"PBEsol": 12.6, "r²SCAN": 13.1, "RPBE": 14.4}}, "hop": {"largest_moves_between_its_ends": "N by (-1.0, -1.0, -1.0) Å", "barrier_eV": {"PBEsol": 0.68, "r²SCAN": 0.67, "RPBE": 0.62}, "migration_dipole_eV": {"PBEsol": [-0.1, -0.1, -0.1, -1.3, -1.3, -1.3], "r²SCAN": [-0.2, -0.2, -0.2, -1.1, -1.1, -1.1], "RPBE": [-0.2, -0.2, -0.2, -0.8, -0.8, -0.8]}, "migration_volume_Å3": {"PBEsol": -0.1, "r²SCAN": -0.3, "RPBE": -0.2}, "slopes_of_the_barrier": {"meV_per_%_of_biaxial_strain": {"(1 1 1)": {"PBEsol": -60, "r²SCAN": -51, "RPBE": -37}, "(1 -1 -1), (1 1 -1), (1 -1 1)": {"PBEsol": 21, "r²SCAN": 19, "RPBE": 14}}, "meV_per_%_of_strain_under_uniaxial_stress": {"[1 0 0], [0 1 0], [0 0 1]": {"PBEsol": 0, "r²SCAN": 0, "RPBE": 0}}}, "classical_rates_with_an_assumed_prefactor_of_1e13_per_s": {"at_400_°C": {"log10_of_hops_per_s": {"PBEsol": 7.9, "r²SCAN": 8.0, "RPBE": 8.4}, "factor_at_1_GPa_of_pressure": {"PBEsol": 1.0, "r²SCAN": 1.0, "RPBE": 1.0}, "range_of_the_methods_in_decades": 0.5}}}, "agreement_of_the_methods": "Each of the defect's volumes and slopes has 3 methods. Of the 4 that aren't close to zero, they agree on every sign, and their range is a median 24% of the largest size.", "series_in_PBEsol": {"hydrostatic_pressure": {"volume_change_%": [-1.5, 0.0, 1.5], "pressure_GPa": [2.75, 0.0, -2.5], "lowest_form": {"mean_distance_from_N_to_its_4_nearest_Au_Å": [2.039, 2.047, 2.056]}, "saddle": {"mean_distance_from_N_to_its_3_nearest_Au_Å": [2.043, 2.053, 2.063]}, "barrier_eV": [0.679, 0.68, 0.682]}, "biaxial_strain_on_(1 1 1)_unless_another_is_named": {"strain_%": [-2.0, -1.0, 0.0, 1.0, 2.0], "stress_GPa": [-4.09, -1.82, 0.0, 1.45, 2.59], "volume_change_per_unit_strain": 0.62, "lowest_form": {"mean_distance_from_N_to_its_4_nearest_Au_Å": [2.042, 2.044, 2.047, 2.051, 2.054]}, "saddle": {"plane": ["(1 -1 -1)", "(1 -1 -1)", null, "(1 1 1)", "(1 1 1)"], "mean_distance_from_N_to_its_3_nearest_Au_Å": [2.061, 2.055, 2.053, 2.074, 2.095]}, "barrier_eV": [0.611, 0.656, 0.68, 0.634, 0.602]}, "uniaxial_stress_along_[1 0 0]_unless_another_is_named": {"strain_%": [-1.0, 0.0, 1.0], "stress_GPa": [-0.35, 0.0, 0.42], "volume_change_per_unit_strain": 0.07, "lowest_form": {"mean_distance_from_N_to_its_4_nearest_Au_Å": [2.047, 2.047, 2.048]}, "saddle": {"mean_distance_from_N_to_its_3_nearest_Au_Å": [2.053, 2.053, 2.053]}, "barrier_eV": [0.681, 0.68, 0.681]}}, "run_times": ["PBEsol relaxation and search for lower states of the perfect supercell, in the DFT code (108 atoms): 129 s on 32 vCPUs (Intel Xeon).", "PBEsol relaxation and search for lower states, in the DFT code, 2 runs (109 atoms): 259 to 1,213 s each on 32 vCPUs (Intel Xeon).", "PBEsol relaxations and searches for lower states under strain of the perfect supercell, in the DFT code, 4 runs (108 atoms): 187 to 410 s each on 32 vCPUs (AMD EPYC, Intel Xeon).", "PBEsol relaxations and searches for lower states under strain, in the DFT code, 3 runs (109 atoms): 374 to 1,349 s each on 32 vCPUs (AMD EPYC, Intel Xeon).", "PBEsol saddle search, in the DFT code (109 atoms): 1,035 s on 32 vCPUs (Intel Xeon).", "PBEsol saddle search and search for lower states, in the DFT code (109 atoms): 546 s on 32 vCPUs (Intel Xeon).", "PBEsol saddle searches and searches for lower states under strain, in the DFT code, 3 runs (109 atoms): 1,141 to 2,413 s each on 32 vCPUs (AMD EPYC 9755, Intel Xeon).", "PBEsol saddle searches and searches for lower states under strain, in the DFT code, in which at least one calculation stopped for want of memory (109 atoms): 1,331 s on 32 vCPUs (AMD EPYC).", "r²SCAN relaxation and search for lower states of the perfect supercell, in the DFT code (108 atoms): 193 s on 32 vCPUs (Intel Xeon).", "r²SCAN relaxation and search for lower states, in the DFT code (109 atoms): 236 s on 32 vCPUs (AMD EPYC).", "r²SCAN saddle search and search for lower states, in the DFT code (109 atoms): 551 s on 32 vCPUs (AMD EPYC).", "RPBE relaxation and search for lower states of the perfect supercell, in the DFT code (108 atoms): 39 s on 32 vCPUs (AMD EPYC).", "RPBE relaxation and search for lower states, in the DFT code (109 atoms): 335 s on 32 vCPUs (Intel Xeon).", "RPBE saddle search and search for lower states, in the DFT code (109 atoms): 534 s on 32 vCPUs (Intel Xeon)."]}